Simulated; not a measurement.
{"formula": "RaYbF5", "space_group": "C2/c", "property": "relaxed structure and formation energy", "method": {"name": "r²SCAN", "program": "our DFT code", "known_error": "On oxides and halides in our tests, it missed measured formation enthalpies by 0.07 eV per atom and volumes by 1% on average."}, "notes": ["One compound that might be among its lowest competing phases, Ra₄Yb₃F₁₇ (structure by analogy, space group P1, with 48 atoms in its primitive cell), went uncalculated, so the energy above the hull may be too low.", "The values with spin–orbit coupling rest on a further run, with no atom moved and the spins started along c. All the others leave it out. In our tests on six compounds, our DFT code and VASP differed by 0.01 eV per atom on average in the coupling's effect on the formation energy.", "The hull is built from a list of measured and predicted phases of these elements, in the same method. Most of those were relaxed by a learned potential and then loosely by DFT, which in a few left the potential's cell as it was.", "A label such as F1 counts that element's sites, in the structure's order.", "The formation energy is relative to bcc Ra, fcc Yb and F₂ molecules.", "Our list of phases has no other structure of this formula, so none was compared.", "Nearly all the compounds of Ra from which the hull is built are copies of like elements' compounds, so a missing competing phase is likelier than usual.", "r²SCAN binds trivalent Yb too weakly, by about 0.6 eV for each Yb atom beyond its usual error, and divalent YbCl₂ by 0.4, in our tests against measurement. It also puts Yb's filled 4f levels too high, which narrows the gap of a compound of divalent Yb or closes it.", "Radium has no stable isotope, so this crystal is radioactive.", "Beside the open 4f shell of trivalent Ce, Eu or Yb, the gap in r²SCAN usually opens at the 4f levels, and was 4 to 8 times too narrow in our tests on five oxides.", "With spin–orbit coupling a gap in r²SCAN is usually too narrow, so it needn't be nearer the real one than the gap without.", "r²SCAN can choose the wrong magnetic order, or give one to a crystal that really has none."], "caution": "Some of these results are doubtful; see the notes after them.", "values": {"formation_energy_eV_per_atom": -4.144, "energy_above_hull_meV_per_atom": 10, "cohesive_energy_eV_per_atom": 5.27, "band_gap_eV": 1.21, "gap_is_direct": true, "least_direct_gap_eV": 1.21, "density_g_per_cm3": 7.61, "volume_Å3_per_atom": 15.4, "magnetic_order": "ferromagnetic", "kind_of_order_is_decided_in_this_method": false, "net_moment_μB_per_formula_unit": 1.0, "formation_energy_with_spin_orbit_eV_per_atom": -4.159, "band_gap_with_spin_orbit_eV": 0.88, "dimensions_of_bonding": 3, "is_polar": false, "nearest_neighbours_Å": {"Yb–F": 2.2, "Ra–F": 2.73}, "neighbours": {"Ra": "10 F at 2.73 to 3.10 Å", "Yb": "8 F at 2.20 to 2.33 Å [YbF₈ square antiprism]", "F1": "2 Yb at 2.33 Å (147° apart) and 2 Ra at 3.10 Å", "F2": "1 Yb at 2.23 Å and 3 Ra (2 at 2.75 and 1 at 2.81 Å)", "F3": "2 Yb at 2.20 and 2.29 Å (114° apart) and 1 Ra at 2.73 Å"}, "shortest_distances_of_other_pairs_Å": {"Yb–Yb": 3.77, "Ra–Yb": 3.97}, "lowest_mixture_of_other_formulas": [{"formula": "Ra3Yb2F12", "space_group": "P4/mbm", "share_of_atoms": 0.607, "formation_energy_eV_per_atom": -4.146, "structure_is_by_analogy": true}, {"formula": "RaYb2F8", "space_group": "C2/m", "share_of_atoms": 0.393, "formation_energy_eV_per_atom": -4.167, "structure_is_by_analogy": true}], "energy_above_that_mixture_meV_per_atom": 10}, "structure": {"cell": {"a": 4.476, "b": 16.304, "c": 5.915, "beta": 92.33}, "sites": [["Ra", "4e", 0, 0.1701, 0.25], ["Yb", "4e", 0, 0.4284, 0.25], ["F", "4e", 0, 0.8876, 0.25], ["F", "8f", 0.0141, 0.3205, 0.0196], ["F", "8f", 0.2206, 0.4677, 0.5883]], "relaxed_in": "r²SCAN", "before_relaxation": {"source": "a guess, made by putting other elements into another crystal's structure, with its cell estimated from like compounds, by learned potentials and a fit to DFT's volumes", "space_group": "C2/c", "cell": {"a": 4.485, "b": 16.324, "c": 6.019, "beta": 92.02}, "sites": [["Ra", "4e", 0, 0.1716, 0.25], ["Yb", "4e", 0, 0.4268, 0.25], ["F", "4e", 0, 0.8839, 0.25], ["F", "8f", 0.012, 0.3172, 0.0143], ["F", "8f", 0.2261, 0.4659, 0.593]]}}, "notes_on_the_results": {"notes": ["DFT reaches this structure both by itself and after a learned potential has taken the relaxation's first steps. No distortion of lower symmetry was looked for, except any that an order of spins or orbitals brings, so the crystal may be unstable against one.", "Through its 10 F, Ra shares faces with 2 Yb, edges with 6 Ra and 3 Yb, and corners with 2 Ra and 2 Yb. Through its 8 F, Yb shares faces with 2 Ra, edges with 3 Ra and 2 Yb, and corners with 2 Ra and 2 Yb.", "The relaxed crystal is itself among the listed phases, one built by analogy with a form of BaYF₅.", "The magnetic order is undecided, since the lowest states are too close to rank with confidence.", "The magnetic order is in doubt, since the runs that ranked the orders may have filled the orbitals differently.", "The band gap is direct, at the zone-boundary point k = (0.5, 0.5, 0). Both edges of the gap belong to the minority spin. The valence bands are as high at Γ, to within 0.01 eV. Here k is in the reciprocal axes of the conventional cell."]}, "run_times": {"relaxation_and_ground_state": ["The learned potential PET-MAD, first guess at the structure, which DFT may not use (14 atoms): 12 s on 4 vCPUs (AMD EPYC).", "Our DFT code, r²SCAN single point, 10 runs: from 37 s (14 atoms, 36 k-points, light settings) to 4.2 min (14 atoms, 48 k-points, spin-polarised, light settings) on 4 vCPUs (Intel Xeon), summing to 24 min.", "Our DFT code, r²SCAN single point, 10 runs (spin-polarised): from 23 s (28 atoms, 18 k-points, light settings) to 4.8 min (14 atoms, 200 k-points) on 16 vCPUs (Intel Xeon), summing to 20 min.", "Our DFT code, r²SCAN relaxation, 4 runs (14 atoms, spin-polarised): from 44 s (40 k-points, 2 steps) to 2.6 min (40 k-points, 8 steps) on 16 vCPUs (Intel Xeon), summing to 6.3 min.", "Our DFT code, r²SCAN single point with band energies, 2 runs (14 atoms, 200 k-points, spin-polarised): 1.9 min (bands at 67 k-points) and 2.0 min (bands at 122 k-points) on 16 vCPUs (Intel Xeon).", "Our DFT code, r²SCAN single point with band energies (14 atoms, 36 k-points, bands at 20 k-points, spin-polarised): 2.5 min on 4 vCPUs (Intel Xeon).", "Our DFT code, r²SCAN+SOC single point with band energies, 2 runs (14 atoms, 36 k-points): 3.7 min (bands at 20 k-points) and 15 min (with a search for the band edges over many further k-points) on 16 vCPUs (Intel Xeon).", "Together these used 15 vCPU-hours."]}}